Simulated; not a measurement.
{"formula": "Tl5LaSe4", "space_group": "C2/m", "property": "electric field gradients and quadrupole couplings", "method": {"name": "r²SCAN+rVV10", "program": "dft", "known_error": "In our tests on 74 crystals, 83 quadrupole couplings of various elements lay typically 10% from the measured ones, and within 25% four times in five, though small ones can be far off."}, "notes": ["The gradients are for atoms at rest. Vzz is the tensor's principal value of largest size. A coupling is the size of eQVzz/h, for the isotope's tabulated quadrupole moment Q (Stone, IAEA, INDC(NDS)-0833, 2021). A site's number counts its element's sites in the structure's order.", "Spin–orbit coupling is left out, which can move the gradients at and beside Tl. In our tests it moved some heavy elements' by next to nothing, and Bi's in Bi₂Se₃ by over half.", "We haven't compared a gradient at Tl1, Tl2 and Tl3 with measurement, so the known error doesn't cover it.", "The remaining notes are on the crystal's structure and ground state.", "Without spin–orbit coupling, a narrow gap in r²SCAN+rVV10 of a compound of Sb, Te, Hg or Tl can be too wide as well as too narrow.", "With spin–orbit coupling a gap in r²SCAN+rVV10 is usually too narrow, so it needn't be nearer the real one than the gap without."], "caution": "Some of these results are doubtful; see the notes after them.", "values": {"sites": {"Tl1": {"Vzz_1e21_V_per_m2": 18.6, "asymmetry": 0.2}, "Tl2": {"Vzz_1e21_V_per_m2": -12.5, "asymmetry": 0.13}, "Tl3": {"Vzz_1e21_V_per_m2": 6.88, "asymmetry": 0.82}, "La": {"Vzz_1e21_V_per_m2": 2.7, "asymmetry": 0.72, "Vzz_axis": "at 74° to its shortest bond (to Se)", "isotope": "139La", "quadrupole_coupling_size_MHz": 13.5, "highest_NQR_line_MHz": 2.72}, "Se1": {"Vzz_1e21_V_per_m2": -11.9, "asymmetry": 0.32}, "Se2": {"Vzz_1e21_V_per_m2": 12.0, "asymmetry": 0.05}}}, "structure": {"cell": {"a": 18.867, "b": 4.41, "c": 8.484, "beta": 116.79}, "sites": [["Tl", "2a", 0, 0, 0], ["Tl", "4i", 0.2898, 0, 0.1829], ["Tl", "4i", 0.3511, 0, 0.7172], ["La", "2c", 0, 0, 0.5], ["Se", "4i", 0.1654, 0, 0.5393], ["Se", "4i", 0.4536, 0, 0.2282]], "relaxed_in": "r²SCAN+rVV10", "starting_structure": "a calculated one from the Alexandria database"}, "ground_state": {"method": "r²SCAN+rVV10", "program": "dft", "energy_above_hull_meV_per_atom": 18, "magnetic_order": "none"}, "notes_on_the_results": {"notes": ["Where the asymmetry is near 1, Vzz's sign and axis say little."]}, "run_times": {"this_property": ["r²SCAN+rVV10 single point with electric field gradients (10 atoms, 135 k-points): 12 s on 16 vCPUs (Intel Xeon)."]}}